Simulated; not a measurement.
{"material": "amorphous SiO₂/largely crystalline HfO₂ with an oxide layer of 50% Al and 50% Ce, at 10.9×10¹⁴ cations/cm²", "family": "thinner and thicker dipole layers between amorphous silica and largely crystalline hafnia", "design": {"dopant": "Al", "codopant": "Ce", "share": 50, "cations": 12}, "added_cations_1e14_per_cm2": {"Al": 5.44, "Ce": 5.44}, "method": "Learned potentials made this structure. NEP89 quenched the two films, and PET-MAD relaxed them, and then, with every mass set to 25 u, melted the middle of the stack at 5000 K, held it at 3200 K for 4.5 ps, cooled it to 1400 K in 9 ps and then to 100 K, and relaxed it. r²SCAN at 500 eV (PAW, Γ point, dipole correction) then relaxed it for up to 12 steps, towards 0.12 eV/Å. Atoms tagged 0 stayed where the potentials put them, and those tagged 2 moved as one body. The undoped stacks' and crystalline oxides' values were calculated beforehand in the DFT code, with the same PAW files. A threshold shift is the vacuum step of a blank, which is the same stack with a layer of HfO₂, less this stack's. The blank's layer has as many cations as this one. What HSE06 adds to the blank is taken from a blank with eight. No cell was tested for whether bonds still join the silica to the hafnia.", "check_against_measurements": "At this dose the method failed its check. With La, Al and Y, mean shifts from the blank were 0.37 V off, where predicting no shift gives 0.29, though the three came out in the measured order. From the stack with no layer, which wasn't the check's zero, they were 0.20 V off. The measured values were interpolated or scaled from other doses, and the other elements and quantities are unchecked at this one. Measured with Al alone, in other stacks: +40 mV for each 10¹⁴/cm² (Suarez-Segovia et al., IEEE Electron Device Letters), and +0.12 V for 0.56 nm of its oxide (Zheng et al., IEEE Transactions on Electron Devices, 2022). No measured shift was compared for Ce.", "limits": "There is no silicon channel, gate metal or fixed charge, and the layer was put at the interface by hand. The potentials have no explicit long-range electrostatics. PET-MAD's energies favour large dipoles more than r²SCAN's do, so it probably exaggerates differences between layers. The slab's free faces can set its gap. The melt's height is fixed by an assumed volume for each oxide, which the added thickness mostly repeats.", "note": "This is one small glass. Its step scatters from glass to glass by 0.6 to 1.2 V, depending on the layer, so only the mean of many is a prediction. A state's shares are as the DFT code divides it among the atoms, and another division would give other shares.", "zero_of_the_shifts": "The blank only adds HfO₂ to HfO₂, which should shift nothing, yet its vacuum step lies 0.41 ± 0.05 V from that of the stack with no layer, for an unknown cause. So the zero of these shifts is unsure by about that much, and those from the blank were mostly more negative than the measured ones.", "threshold_shift_of_all_cells_V": {"mean": -0.475, "standard_error": 0.065, "cells": 122, "mean_from_the_stack_with_no_layer": -0.058}, "r2SCAN": {"vacuum_step_hafnia_less_silica_eV": -1.508, "slab_gap_eV": 1.777, "highest_filled_state_shares": {"O": 0.89, "Si": 0.0, "Hf": 0.02, "Al": 0.01, "Ce": 0.08}, "lowest_empty_state_shares": {"O": 0.04, "Si": 0.0, "Hf": 0.0, "Al": 0.0, "Ce": 0.96}, "threshold_shift_V": -0.743, "largest_force_left_eV_per_angstrom": 0.086, "dopants": {"Al": {"effective_coordination_number": 4.1, "oxygen_bond_angstrom": 1.786, "share_of_its_oxygens_on_Si": 0.33, "share_of_its_oxygens_on_Hf": 0.57}, "Ce": {"effective_coordination_number": 5.2, "oxygen_bond_angstrom": 2.238, "share_of_its_oxygens_on_Si": 0.2, "share_of_its_oxygens_on_Hf": 0.6}}, "Si_O_Si_bridges": 43, "oxygens_on_one_Si": 10, "O_O_bonds": 0}, "structure_from_the_learned_potentials": {"cell_angstrom": [10.5, 10.5, 30.0], "elements": "O O O O O Si Si Si Si O Si Si O O O O O O O O Si Si O O Si Si O O O O Si O O Si Si O O Si O O Si Si Si Si O Si O O O O O O Si Si O O O Si O O O O O Si O O O O O Si O O Hf O Hf Hf Hf Hf O O O O O O O O O O O Hf O O O O O O O O O O O O O O Hf Hf Hf O O O O O Hf Hf Hf O O O O O Hf Hf Hf Hf Hf Hf O Hf O Hf Hf O O O O O Hf Hf O O Hf O O O O O Al Al O Ce O O O Ce O Ce O O O O Al O Al O O Al Ce O O O Al O O Ce O O Ce", "tags": "011010011110010011100101011000111100001111111011100001110000000000111001221111211121211221222121121212211212212121211212122122221122111121222112111111111111111111111111111111111", "positions_angstrom": [[1.5, 6.109, 8.574], [2.971, 10.384, 17.092], [1.145, 9.989, 10.803], [9.453, 1.032, 5.248], [0.426, 5.506, 12.901], [4.208, 8.184, 6.253], [9.647, 2.476, 6.042], [0.467, 3.939, 12.482], [8.973, 9.954, 13.408], [3.628, 9.358, 10.357], [7.77, 4.958, 9.417], [3.072, 6.487, 8.441], [7.533, 4.379, 7.944], [7.532, 4.953, 12.862], [8.498, 3.562, 5.629], [2.8, 2.696, 7.567], [2.488, 1.807, 9.92], [3.498, 2.735, 12.342], [8.324, 1.303, 16.134], [9.347, 2.106, 7.606], [7.524, 4.675, 6.357], [7.923, 3.556, 12.06], [7.769, 8.031, 7.686], [1.436, 3.815, 11.176], [6.704, 9.218, 7.716], [10.464, 6.729, 8.916], [9.483, 3.301, 12.35], [3.265, 4.152, 5.482], [8.193, 6.123, 5.973], [9.105, 8.671, 5.446], [2.882, 3.07, 10.884], [5.141, 0.78, 13.852], [9.311, 0.165, 9.716], [6.224, 0.893, 12.601], [9.963, 10.041, 5.759], [0.976, 9.902, 5.239], [5.645, 8.907, 6.531], [2.952, 1.328, 8.431], [5.627, 0.431, 11.166], [3.823, 6.541, 9.887], [6.002, 5.35, 13.346], [2.44, 9.247, 11.478], [10.141, 9.493, 10.56], [4.842, 5.396, 10.422], [9.246, 5.716, 9.417], [2.338, 2.895, 6.01], [10.31, 8.02, 9.872], [2.079, 7.74, 11.92], [4.032, 3.989, 10.149], [3.351, 7.867, 7.606], [0.69, 3.065, 5.878], [9.98, 10.101, 7.381], [4.397, 5.188, 6.12], [4.908, 10.206, 9.88], [5.947, 9.191, 9.157], [5.066, 5.456, 12.022], [5.934, 4.643, 5.917], [2.359, 10.478, 5.855], [3.961, 5.355, 7.689], [3.424, 9.337, 5.433], [2.252, 0.192, 7.487], [2.692, 1.472, 5.26], [4.458, 0.77, 8.695], [8.807, 7.499, 6.579], [10.143, 7.243, 7.442], [4.354, 6.725, 5.506], [8.762, 8.859, 14.624], [7.837, 3.731, 10.461], [6.34, 5.677, 9.783], [9.003, 0.622, 8.163], [7.481, 0.161, 7.733], [4.293, 2.201, 16.11], [4.023, 5.052, 24.332], [5.173, 3.301, 24.756], [8.27, 8.586, 20.65], [5.818, 3.226, 19.236], [5.6, 6.806, 19.476], [0.394, 10.458, 19.332], [10.423, 3.311, 24.76], [1.66, 10.329, 21.066], [3.78, 8.791, 15.111], [1.632, 3.208, 21.111], [2.731, 3.309, 24.707], [1.473, 4.741, 19.204], [5.493, 5.052, 22.943], [6.894, 3.298, 21.028], [6.878, 10.225, 21.062], [5.492, 8.554, 22.94], [10.419, 10.31, 24.755], [5.761, 10.334, 19.271], [7.977, 10.308, 24.706], [8.019, 8.558, 22.749], [5.494, 1.556, 22.938], [9.438, 10.407, 20.818], [2.728, 10.306, 24.703], [9.591, 8.745, 19.07], [1.909, 6.746, 17.407], [2.772, 1.561, 22.748], [2.707, 4.001, 16.49], [2.77, 8.56, 22.743], [0.57, 2.198, 16.292], [5.17, 10.304, 24.753], [5.168, 6.802, 24.755], [10.396, 10.327, 17.339], [3.102, 8.461, 17.213], [1.358, 10.311, 23.23], [3.132, 1.574, 20.573], [8.021, 5.057, 22.751], [10.419, 6.807, 24.756], [4.186, 10.269, 20.662], [7.976, 6.811, 24.706], [9.487, 4.635, 18.936], [6.612, 3.305, 23.231], [8.431, 1.667, 20.727], [1.361, 3.311, 23.232], [4.344, 8.45, 18.817], [1.74, 8.788, 18.964], [8.023, 1.56, 22.75], [4.18, 3.37, 20.645], [7.98, 3.308, 24.708], [2.928, 5.041, 20.591], [4.021, 8.554, 24.329], [9.271, 8.557, 24.334], [8.224, 5.064, 20.636], [6.607, 6.804, 23.231], [9.274, 5.057, 24.335], [2.727, 6.809, 24.699], [4.026, 1.554, 24.331], [4.162, 6.822, 20.85], [2.484, 1.786, 16.996], [6.609, 10.306, 23.23], [0.242, 8.56, 22.944], [9.44, 3.449, 21.148], [6.738, 5.147, 19.212], [10.047, 0.558, 13.861], [4.263, 6.711, 16.572], [9.275, 1.56, 24.335], [2.952, 8.57, 20.614], [0.244, 1.563, 22.944], [2.772, 5.054, 22.746], [1.356, 6.808, 23.228], [1.905, 1.509, 18.971], [6.856, 6.836, 21.126], [0.242, 5.058, 22.942], [6.323, 10.228, 17.248], [1.65, 6.838, 20.972], [0.696, 1.597, 14.595], [3.171, 5.459, 17.314], [1.096, 3.102, 13.724], [9.106, 3.13, 17.092], [6.876, 2.401, 12.5], [7.474, 0.03, 13.145], [5.932, 6.746, 14.149], [6.219, 1.514, 16.028], [9.949, 1.951, 19.229], [0.226, 6.756, 18.843], [9.365, 7.306, 16.854], [2.904, 10.088, 12.728], [6.745, 3.21, 17.34], [4.145, 5.238, 18.809], [3.564, 10.388, 14.247], [9.342, 6.759, 20.631], [4.347, 7.095, 14.844], [2.395, 1.121, 14.871], [9.233, 4.624, 15.688], [0.267, 3.499, 19.907], [9.447, 6.563, 14.777], [3.136, 6.017, 14.065], [0.729, 7.417, 14.565], [4.572, 1.585, 18.887], [1.713, 6.727, 13.262], [7.092, 1.5, 19.241], [9.4, 9.252, 11.992], [8.677, 9.404, 16.91], [5.474, 4.145, 14.305], [6.9, 8.452, 19.127], [3.424, 3.55, 14.322]]}, "structure_after_r2SCAN": {"cell_angstrom": [10.5, 10.5, 30.0], "elements": "O O O O O Si Si Si Si O Si Si O O O O O O O O Si Si O O Si Si O O O O Si O O Si Si O O Si O O Si Si Si Si O Si O O O O O O Si Si O O O Si O O O O O Si O O O O O Si O O Hf O Hf Hf Hf Hf O O O O O O O O O O O Hf O O O O O O O O O O O O O O Hf Hf Hf O O O O O Hf Hf Hf O O O O O Hf Hf Hf Hf Hf Hf O Hf O Hf Hf O O O O O Hf Hf O O Hf O O O O O Al Al O Ce O O O Ce O Ce O O O O Al O Al O O Al Ce O O O Al O O Ce O O Ce", "tags": "011010011110010011100101011000111100001111111011100001110000000000111001221111211121211221222121121212211212212121211212122122221122111121222112111111111111111111111111111111111", "positions_angstrom": [[1.5, 6.109, 8.574], [3.273, 10.606, 16.934], [1.225, 10.018, 10.614], [9.453, 1.032, 5.248], [0.534, 5.648, 12.842], [4.208, 8.184, 6.253], [9.647, 2.476, 6.042], [0.575, 4.085, 12.416], [9.126, 10.091, 13.341], [3.756, 9.412, 10.43], [7.791, 4.984, 9.396], [3.072, 6.487, 8.441], [7.533, 4.379, 7.944], [7.641, 5.071, 12.769], [8.498, 3.562, 5.629], [2.8, 2.696, 7.567], [2.514, 1.845, 9.92], [3.599, 2.782, 12.292], [8.503, 1.522, 15.953], [9.347, 2.106, 7.606], [7.524, 4.675, 6.357], [8.023, 3.649, 12.016], [7.769, 8.031, 7.686], [1.574, 3.949, 11.136], [6.704, 9.218, 7.716], [10.475, 6.734, 8.91], [9.599, 3.439, 12.248], [3.265, 4.152, 5.482], [8.193, 6.123, 5.973], [9.105, 8.671, 5.446], [2.97, 3.115, 10.836], [5.269, 0.82, 13.721], [9.318, 0.17, 9.714], [6.363, 0.978, 12.504], [9.963, 10.041, 5.759], [0.976, 9.902, 5.239], [5.645, 8.907, 6.531], [2.952, 1.328, 8.431], [5.771, 0.565, 11.063], [3.833, 6.548, 9.882], [6.12, 5.473, 13.256], [2.482, 9.36, 11.433], [10.208, 9.513, 10.505], [4.891, 5.423, 10.376], [9.269, 5.714, 9.415], [2.338, 2.895, 6.01], [10.309, 8.018, 9.867], [2.152, 7.852, 11.865], [4.132, 3.996, 10.085], [3.351, 7.867, 7.606], [0.69, 3.065, 5.878], [9.98, 10.101, 7.381], [4.397, 5.188, 6.12], [4.988, 10.256, 9.868], [5.979, 9.191, 9.164], [5.114, 5.455, 11.982], [5.934, 4.643, 5.917], [2.359, 10.478, 5.855], [3.961, 5.355, 7.689], [3.424, 9.337, 5.433], [2.252, 0.192, 7.487], [2.692, 1.472, 5.26], [4.458, 0.77, 8.695], [8.807, 7.499, 6.579], [10.143, 7.243, 7.442], [4.354, 6.725, 5.506], [8.863, 9.049, 14.586], [7.835, 3.743, 10.426], [6.382, 5.742, 9.756], [9.003, 0.622, 8.163], [7.481, 0.161, 7.733], [4.475, 2.412, 15.888], [4.223, 5.297, 24.143], [5.373, 3.546, 24.568], [8.455, 8.829, 20.466], [6.017, 3.471, 19.059], [5.798, 7.053, 19.285], [0.594, 10.686, 19.167], [10.622, 3.556, 24.572], [1.849, 10.554, 20.89], [3.903, 8.952, 14.941], [1.827, 3.442, 20.924], [2.93, 3.554, 24.519], [1.647, 4.992, 19.043], [5.693, 5.298, 22.754], [7.091, 3.539, 20.84], [7.059, 10.456, 20.866], [5.692, 8.799, 22.752], [10.619, 10.555, 24.567], [5.943, 10.588, 19.072], [8.177, 10.554, 24.518], [8.219, 8.803, 22.56], [5.694, 1.801, 22.749], [9.625, 10.655, 20.637], [2.928, 10.551, 24.515], [9.795, 8.981, 18.913], [2.105, 6.964, 17.241], [2.972, 1.806, 22.56], [2.894, 4.198, 16.377], [2.97, 8.805, 22.555], [0.752, 2.402, 16.198], [5.37, 10.55, 24.564], [5.367, 7.048, 24.567], [10.538, 10.563, 17.182], [3.307, 8.683, 17.05], [1.558, 10.556, 23.042], [3.33, 1.825, 20.4], [8.221, 5.302, 22.562], [10.618, 7.052, 24.568], [4.371, 10.524, 20.459], [8.176, 7.056, 24.518], [9.662, 4.855, 18.775], [6.811, 3.55, 23.042], [8.632, 1.916, 20.552], [1.561, 3.556, 23.044], [4.556, 8.687, 18.647], [1.949, 9.038, 18.765], [8.222, 1.805, 22.561], [4.376, 3.619, 20.466], [8.18, 3.553, 24.519], [3.124, 5.293, 20.413], [4.22, 8.799, 24.14], [9.471, 8.803, 24.146], [8.41, 5.308, 20.453], [6.807, 7.05, 23.043], [9.474, 5.302, 24.146], [2.926, 7.055, 24.511], [4.226, 1.8, 24.143], [4.369, 7.066, 20.669], [2.702, 1.989, 16.852], [6.809, 10.551, 23.042], [0.442, 8.805, 22.756], [9.638, 3.702, 20.992], [6.923, 5.387, 19.023], [10.189, 0.713, 13.768], [4.477, 6.916, 16.424], [9.474, 1.805, 24.147], [3.149, 8.812, 20.429], [0.444, 1.808, 22.756], [2.972, 5.3, 22.558], [1.556, 7.054, 23.039], [2.108, 1.703, 18.802], [7.05, 7.092, 20.928], [0.442, 5.304, 22.754], [6.52, 10.498, 17.054], [1.849, 7.092, 20.776], [0.833, 1.749, 14.522], [3.358, 5.682, 17.154], [1.206, 3.254, 13.654], [9.303, 3.302, 16.985], [7.003, 2.502, 12.549], [7.634, 0.123, 12.99], [6.058, 6.917, 13.966], [6.418, 1.803, 15.77], [10.163, 2.205, 19.071], [0.4, 6.993, 18.655], [9.489, 7.472, 16.766], [2.808, 10.274, 12.682], [6.965, 3.434, 17.161], [4.329, 5.478, 18.645], [3.656, 10.553, 14.116], [9.528, 6.995, 20.442], [4.493, 7.278, 14.692], [2.533, 1.304, 14.783], [9.441, 4.788, 15.525], [0.452, 3.761, 19.748], [9.55, 6.741, 14.701], [3.255, 6.175, 13.988], [0.85, 7.597, 14.497], [4.765, 1.851, 18.69], [1.809, 6.871, 13.216], [7.302, 1.74, 19.057], [9.589, 9.293, 11.999], [8.777, 9.629, 16.822], [5.621, 4.321, 14.286], [7.12, 8.704, 18.907], [3.541, 3.755, 14.194]]}, "run_times": ["melt and quench of 2 cells with the learned potential PET-MAD, 64 runs (177 atoms): 2,208 to 4,843 s each on 4 vCPUs (AMD EPYC, Intel Xeon).", "r²SCAN relaxation, 127 runs (177 atoms): 506 to 12,526 s each on 16 vCPUs (AMD EPYC, Intel Xeon).", "HSE06 single point, 4 runs (177 atoms): 598 to 713 s each on 16 vCPUs (AMD EPYC).", "r²SCAN relaxation, with no result as it passed its time limit: 21,604 s on 16 vCPUs (AMD EPYC)."]}